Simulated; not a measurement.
{"formula": "LiY4Se5", "space_group": "I4/m", "property": "electric field gradients and quadrupole couplings", "method": {"name": "r²SCAN", "program": "dft", "known_error": "In our tests on 74 crystals, 83 quadrupole couplings of various elements lay typically 10% from the measured ones, and within 25% four times in five, though small ones can be far off."}, "notes": ["The gradients are for atoms at rest. Vzz is the tensor's principal value of largest size. A coupling is the size of eQVzz/h, for the isotope's tabulated quadrupole moment Q (Stone, IAEA, INDC(NDS)-0833, 2021). A site's number counts its element's sites in the structure's order."], "caution": "Some of these results are doubtful; see the notes after them.", "values": {"sites": {"Li": {"Vzz_1e21_V_per_m2": -0.03}, "Y": {"Vzz_1e21_V_per_m2": 0.38, "asymmetry": 0.55}, "Se1": {"Vzz_1e21_V_per_m2": -2.8, "asymmetry": 0.0}, "Se2": {"Vzz_1e21_V_per_m2": 0.42, "asymmetry": 0.83}}}, "structure": {"cell": {"a": 9.051, "c": 5.723}, "sites": [["Li", "2a", 0, 0, 0], ["Y", "8h", 0.1991, 0.3991, 0], ["Se", "2b", 0, 0, 0.5], ["Se", "8h", 0.0964, 0.7071, 0]], "relaxed_in": "r²SCAN", "starting_structure": "a calculated one from the Alexandria database"}, "ground_state": {"method": "r²SCAN", "program": "dft", "energy_above_hull_meV_per_atom": 1, "magnetic_order": "none"}, "notes_on_the_results": {"notes": ["At Y, Se1 and Se2, a coarser mesh of k-points may change the gradient by up to a quarter, or by 0.04 × 10²¹ V/m² where it is small.", "At Li the asymmetry comes out as 0.00, with Vzz along c (towards a neighbouring Se), and 7Li's coupling and highest NQR line as 0.027 and 0.014 MHz. Only Vzz is given as a value, and it shows only that the gradient is near zero, since in a metal so small a one may be mostly the k-mesh's noise.", "Where the asymmetry is near 1, Vzz's sign and axis say little.", "The remaining notes are on the crystal's structure and ground state.", "An estimate puts this formula's other structure higher. It rests on a stored DFT result in the DFT code's r²SCAN+rVV10, shifted by a fit to the scale of the DFT code's r²SCAN. Only the shift depends on a structure that a learned potential relaxed."]}, "run_times": {"this_property": ["r²SCAN single point with electric field gradients, 2 runs (10 atoms): 14 s (864 k-points) and 25 s (2,048 k-points) on 16 vCPUs (Intel Xeon)."]}}